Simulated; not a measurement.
{"formula": "C18H38FeN14Ni", "space_group": "P-1", "property": "effective masses", "method": {"name": "r²SCAN+rVV10 without spin–orbit coupling or phonons, as the bare bands' conductivity masses, averaged over each edge's carriers at 300 K", "program": "The DFT code and BoltzTraP2 26.3.1"}, "notes": ["A carrier's mass is the harmonic mean over directions.", "The distance to the next band is the least at one k-point, among the states within 0.1 eV of the edge.", "A density-of-states mass is that of one band with both spins which would hold as many carriers.", "The moments are held in their order, which a real crystal may have lost at 300 K. Another order, even of nearly the same energy, can halve or double a heavy mass.", "Values are capped at 50 mₑ. A heavier mass is only rough, and the interpolation's noise can make it far too light.", "Coordinates of k are in the reciprocal axes of the conventional cell.", "The remaining notes are on the crystal's structure and ground state.", "Without a U, the gap in r²SCAN+rVV10 of a compound with moments on an open d shell can be several times too narrow.", "r²SCAN+rVV10 can choose the wrong magnetic order, or give one to a crystal that really has none."], "caution": "Some of these results are doubtful; see the notes after them.", "values": {"electron_mass_mₑ": "over 50", "electron_masses_by_direction_mₑ": {"at 7° from [1−11]": "over 50", "at 20° from [011]": "over 50", "at 10° from [110]": "over 50"}, "electron_density_of_states_mass_mₑ": 9.9, "effective_density_of_conduction_states_at_300_K_per_cm3": 7.8e+20, "conduction_bottom_at": "zone-boundary point k = (0, 0.5, 0)", "distance_to_the_next_conduction_band_of_its_spin_eV": 0.18, "distance_to_the_conduction_bottom_of_the_other_spin_eV": 1.31, "hole_mass_mₑ": 14, "hole_masses_by_direction_mₑ": {"at 20° from b": 6.2, "at 11° from [110]": 21, "normal to the ab plane": "over 50"}, "hole_density_of_states_mass_mₑ": 6.9, "effective_density_of_valence_states_at_300_K_per_cm3": 4.5e+20, "valence_top_at": "zone-boundary point k = (0, 0, 0.5)", "distance_to_the_next_valence_band_of_its_spin_eV": 0.16, "distance_to_the_valence_top_of_the_other_spin_eV": 0.44}, "structure": {"cell": {"a": 8.593, "b": 8.748, "c": 9.27, "alpha": 91.85, "beta": 100.11, "gamma": 119.96}, "sites": [["Ni", "1a", 0, 0, 0], ["Fe", "1g", 0, 0.5, 0.5], ["C", "2i", 0.1289, 0.4341, 0.6446], ["C", "2i", 0.1567, 0.7402, 0.5824], ["C", "2i", 0.1553, 0.5198, 0.3731], ["C", "2i", 0.159, 0.7733, 0.0361], ["C", "2i", 0.225, 0.1267, 0.3162], ["C", "2i", 0.2576, 0.906, 0.1778], ["C", "2i", 0.3827, 0.1691, 0.957], ["C", "2i", 0.3898, 0.2142, 0.1184], ["C", "2i", 0.4092, 0.2214, 0.4278], ["N", "2i", 0.0281, 0.2566, 0.011], ["N", "2i", 0.1932, 0.0874, 0.867], ["N", "2i", 0.2097, 0.3917, 0.7338], ["N", "2i", 0.2379, 0.0656, 0.1708], ["N", "2i", 0.2535, 0.8898, 0.6355], ["N", "2i", 0.2501, 0.5288, 0.2926], ["N", "2i", 0.3835, 0.2368, 0.5803], ["H", "2i", 0.0919, 0.3382, 0.1102], ["H", "2i", 0.1031, 0.3252, 0.9368], ["H", "2i", 0.1256, 0.0098, 0.3581], ["H", "2i", 0.158, 0.651, 0.0598], ["H", "2i", 0.1736, -0.0082, 0.7879], ["H", "2i", 0.1831, 0.1832, 0.8125], ["H", "2i", 0.1725, 0.2172, 0.3009], ["H", "2i", 0.1948, 0.8381, 0.2669], ["H", "2i", 0.2288, 0.8189, 0.9451], ["H", "2i", 0.3019, 0.289, 0.5932], ["H", "2i", 0.3285, 0.1097, 0.6137], ["H", "2i", 0.3749, 0.3304, 0.1333], ["H", "2i", 0.4032, 0.9456, 0.2074], ["H", "2i", 0.4311, 0.0763, 0.9459], ["H", "2i", 0.4782, 0.2912, 0.9177], ["H", "2i", 0.4821, 0.1489, 0.4277], ["H", "2i", 0.4994, 0.3552, 0.4041], ["H", "2i", 0.5142, 0.3226, 0.6486], ["H", "2i", 0.4753, 0.7509, 0.815]], "relaxed_in": "r²SCAN+rVV10", "starting_structure": "a measured one from the Crystallography Open Database"}, "ground_state": {"method": "r²SCAN+rVV10", "program": "dft", "energy_above_hull_meV_per_atom": 139, "magnetic_order": "ferromagnetic", "kind_of_order_is_decided_in_this_method": false}, "notes_on_the_results": {"notes": ["Electrons, whose edge lies at the zone-boundary point k = (0, 0.5, 0): 84 mₑ at 7° from [1−11], 100 at 20° from [011] and 240 at 10° from [110], with a harmonic mean of 120. Their density-of-states mass, that of one band with both spins which would hold as many carriers as all their valleys do, is 9.88 mₑ. At the edge's own wavevector, the next band of its spin lies 0.26 eV higher. Among the states within 0.1 eV of the edge, that vertical distance falls to about 0.18 eV. The other spin's edge lies about 1.31 eV higher.", "Holes, whose edge lies at the zone-boundary point k = (0, 0, 0.5): 6.16 mₑ at 20° from b, 21.4 at 11° from [110] and 290 normal to the ab plane, with a harmonic mean of 14.1. Their density-of-states mass, that of one band with both spins which would hold as many carriers as all their valleys do, is 6.88 mₑ. At the edge's own wavevector, the next band of its spin lies 0.24 eV lower. Among the states within 0.1 eV of the edge, that vertical distance falls to about 0.16 eV. The other spin's edge lies about 0.44 eV lower.", "HSE06 puts the valence top at Γ, so the holes' masses may differ from these.", "The gap of these bands, 2.99 eV, is well under HSE06's, 5.24, but HSE06 can overstate the gaps of such compounds, so either may be the nearer.", "The remaining notes are on the crystal's structure and ground state.", "The magnetic order is undecided, since the lowest states are too close to rank with confidence. The spins lie 8.6 Å or more apart and hardly couple, so they would be paramagnetic at all but the lowest temperatures.", "The gap depends on the order: in r²SCAN+rVV10 and on the same k-points, another state, with opposed spins and no net moment, has a gap that is 0.05 eV wider."], "on_the_method": {"known_error": "We have no test on magnets or on crystals of molecules or on bands as narrow as its electrons' and holes', whose masses depend strongly on the functional, and whose real carriers often hop as small polarons."}}, "run_times": {"this_property": ["r²SCAN+rVV10 single point with band energies, 4 runs (72 atoms, 80 k-points, spin-polarised): from 91 s to 5.3 min (both of those: bands at 320 k-points) on 16 vCPUs, summing to 12 min.", "BoltzTraP2, band interpolation and Boltzmann transport (72 atoms, 10 bands, 267 irreducible k-points): 4 s on 4 vCPUs (Intel Xeon).", "Together these used 3.1 vCPU-hours."]}}